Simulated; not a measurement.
{"material": "RhO₂ on ZnSe(110)", "family": "metallic compounds on III–V and II–VI semiconductors", "design": {"semiconductor": "ZnSe", "face": "(110)", "contact": "RhO2"}, "name": "RhO₂ on ZnSe(110)", "semiconductor": "ZnSe", "semiconductor_face": "(110)", "contact": "RhO2", "contact_structure": "relaxed from COD 1538934", "contact_space_group": "P4_2/mnm", "spin": "none, so any magnetic order is left out", "terminating_element": null, "segregated_element": null, "method": "Periodic cells of alternating semiconductor and contact, each with two interfaces and its own orientation of the contact, which takes the strain. The learned potential PET-MAD chose each cell's endings and arrangement. Our DFT code then relaxed all but the semiconductor's middle in r²SCAN (PAW, 480 eV). A barrier joins r²SCAN's Fermi level to the bulk's HSE06 band edges through the electrostatic potential in that middle, with spin–orbit coupling in the valence edge. It and the interface energy are means of the cell's two interfaces. The interface energy is against the bulk semiconductor and the strained contact, whose strain energy is the learned potential's, at the chemical potentials given, which are in the middle of any range that is left free, and against the pure element for any added atoms. That with no reservoir has each cell at the potentials that favour it least, of those that the two crystals allow. A relaxation has settled once its forces are under 0.12 eV/Å and the next step promises under 0.03 eV, or once they are under 0.35 eV/Å and two steps have gained under 0.03 eV.", "check_against_measurements": {"summary": "This method failed its comparison with measurements on such contacts. Against 47 published barriers of cleanly laid contacts on III–V crystals, nearly all pure metals and two on an antimony-covered face, it was 0.30 eV off (root mean square), and 0.19 eV too low on average. The difference between two contacts on one crystal was 0.22 eV off, which is worse than the 0.17 eV of predicting none, though the difference between two semiconductors under one metal did beat that. These compounds, the ordered alloys and interface energies are unchecked. So these values are this method's, and aren't known to be a real contact's.", "properties": {}}, "notes": ["every interface is clean and at 0 K; the search lets the outer 3 to 4 Å of each crystal mix, which for a reactive metal can take up most or all of the contact, as that may be only 11 Å thick", "the search is short and can miss the lowest arrangement, and the barriers have no image lowering or band bending", "the k-mesh is shifted to leave out the zone's centre, so states at a band's very edge aren't sampled; a negative barrier means that the Fermi level lies in the band, and its size is rough", "VASP supplied the band edges' small steps from the k-mesh to the true extrema, and the spin–orbit shift", "the comparison with measurements above has no II–VI crystal; in a separate one, electron barriers on ZnS, ZnTe and CdTe were nearly 0.4 eV too low"], "caution": "Some of these results are doubtful; see the notes after them.", "electron_barrier_eV": 1.96, "hole_barrier_eV": 0.33, "hse06_band_gap_eV": 2.29, "interface_energy_J_per_m2": -0.5, "interface_energy_with_no_reservoir_J_per_m2": 1.0, "values_are": "means over the cells", "cells_without_a_result": 0, "barrier_standard_error_eV": 0.24, "barrier_standard_error_is": "from the difference between a cell's two interfaces", "chemical_potentials_against_the_elements_eV": {"Zn": -0.85, "Se": -0.85, "Rh": -1.43, "O": -0.71}, "cells": [{"contact_face": "(100)", "contact_strains_percent": [6.0, 3.1], "area_angstrom2": 45.4, "formula": "O48Rh21Se25Zn30", "electron_barrier_eV": 1.96, "hole_barrier_eV": 0.33, "interface_energy_J_per_m2": -0.5, "rough_electron_barriers_at_the_semiconductors_upper_and_lower_faces_from_the_field_in_its_middle_eV": [2.2, 1.72], "depth_of_the_deepest_atom_whose_bonding_differs_from_the_bulks_angstrom": 3.9, "k_mesh": [6, 4, 1], "largest_force_eV_per_angstrom": 0.04, "relaxation_settled": true, "thickest_mixed_layer_angstrom": 0.9, "contact_atoms": 69, "contact_atoms_over_3.6_angstrom_from_the_semiconductors": 35, "structure_from_the_learned_potential": {"lattice_angstrom": [[0.0, 5.667, 0.0], [-8.015, 0.0, 0.0], [0.898, -0.044, 43.458]], "species": ["Rh", "Rh", "Rh", "O", "O", "O", "O", "O", "O", "Rh", "Rh", "Rh", "O", "O", "O", "Zn", "Zn", "O", "O", "O", "Se", "Zn", "Se", "Se", "Zn", "Se", "Zn", "Se", "Zn", "Zn", "Zn", "Se", "Se", "Se", "Se", "Zn", "Zn", "Se", "Se", "Zn", "Zn", "Se", "Se", "Zn", "Zn", "Se", "Se", "Zn", "Zn", "Se", "Se", "Zn", "Zn", "Se", "Se", "Zn", "Zn", "Se", "Se", "Zn", "Zn", "Se", "Se", "Zn", "Zn", "Zn", "Se", "Se", "Zn", "Zn", "O", "O", "O", "Zn", "O", "O", "O", "Zn", "Zn", "Rh", "Rh", "Rh", "O", "O", "O", "O", "O", "O", "Rh", "Rh", "Rh", "O", "O", "O", "O", "O", "O", "Rh", "Rh", "Rh", "O", "O", "O", "O", "O", "O", "Rh", "Rh", "Rh", "O", "O", "O", "O", "O", "O", "Rh", "Rh", "Rh", "O", "O", "O", "O", "O", "O"], "cartesian_positions_angstrom": [[-7.792, 2.882, -18.241], [-2.48, 0.981, -18.245], [-5.14, 4.771, -18.216], [-4.282, 0.695, -17.336], [-1.557, 2.534, -17.314], [-6.886, 4.441, -17.285], [-1.554, 5.37, -17.088], [-6.996, 1.761, -16.762], [-4.345, 3.649, -16.718], [-2.34, 3.844, -16.173], [-7.825, 5.642, -16.128], [-5.117, 1.817, -15.995], [-0.64, 4.093, -15.226], [-6.097, 0.287, -15.085], [-3.221, 2.174, -15.068], [-7.567, 2.626, -14.959], [-4.998, 4.463, -14.878], [-3.094, 5.226, -14.823], [-0.814, 1.098, -14.647], [-5.828, 2.845, -14.244], [-2.435, 0.962, -14.111], [-6.0, 2.99, -12.192], [-0.029, 4.331, -12.115], [-4.0, 4.326, -11.978], [-1.982, 3.215, -11.434], [-6.03, 1.48, -10.147], [-7.934, 5.62, -10.075], [-1.993, 1.35, -9.941], [-4.088, 5.689, -10.003], [-6.017, 2.812, -8.071], [-1.998, 2.845, -7.998], [-8.004, 4.256, -8.008], [-4.019, 4.249, -7.997], [-6.011, 1.417, -6.011], [-2.004, 1.417, -6.011], [-4.007, 0.0, -6.011], [0.0, 0.0, -6.011], [-4.007, 4.25, -4.007], [0.0, 4.25, -4.007], [-2.004, 2.834, -4.007], [-6.011, 2.834, -4.007], [-2.004, 1.417, -2.004], [-6.011, 1.417, -2.004], [0.0, 0.0, -2.004], [-4.007, 0.0, -2.004], [0.0, 4.25, 0.0], [-4.007, 4.25, 0.0], [-6.011, 2.834, 0.0], [-2.004, 2.834, 0.0], [-6.011, 1.417, 2.004], [-2.004, 1.417, 2.004], [-4.007, 0.0, 2.004], [0.0, 0.0, 2.004], [-4.007, 4.25, 4.007], [0.0, 4.25, 4.007], [-2.004, 2.834, 4.007], [-6.011, 2.834, 4.007], [-2.004, 1.417, 6.011], [-6.011, 1.417, 6.011], [0.0, 0.0, 6.011], [-4.007, 0.0, 6.011], [-3.998, 4.211, 7.957], [-0.017, 4.388, 8.068], [-1.876, 2.922, 7.993], [-6.132, 2.962, 8.008], [-4.047, 0.485, 9.369], [-6.209, 1.262, 9.895], [-1.98, 1.452, 9.956], [-2.58, 2.492, 11.934], [-5.557, 0.815, 12.05], [-3.593, 0.878, 13.01], [-6.042, 4.779, 13.014], [-0.909, 2.579, 13.078], [-7.17, 3.269, 13.185], [-3.291, 3.425, 13.54], [-0.62, 5.224, 13.585], [-6.12, 1.724, 13.699], [-1.737, 0.965, 13.903], [-4.309, 4.911, 13.926], [-1.54, 3.75, 14.615], [-4.297, 1.963, 14.626], [-6.957, 5.712, 14.635], [-7.686, 3.953, 15.38], [-2.404, 2.056, 15.417], [-5.07, 0.257, 15.454], [-2.456, 5.041, 15.84], [-5.114, 3.179, 15.905], [-7.829, 1.226, 15.908], [-6.899, 2.818, 16.815], [-1.563, 0.914, 16.862], [-4.222, 4.712, 16.868], [-6.039, 4.424, 17.717], [-3.36, 0.642, 17.73], [-0.687, 2.542, 17.71], [-0.683, 5.345, 18.042], [-6.035, 1.584, 18.035], [-3.346, 3.461, 18.036], [-6.911, 5.661, 18.933], [-4.242, 1.882, 18.934], [-1.561, 3.768, 18.936], [-7.79, 4.074, 19.839], [-5.124, 0.296, 19.833], [-2.448, 2.183, 19.834], [-7.794, 1.243, 20.128], [-5.122, 3.133, 20.128], [-2.448, 5.021, 20.128], [-1.565, 0.936, 21.032], [-6.906, 2.823, 21.031], [-4.236, 4.714, 21.03], [-6.02, 4.405, 21.933], [-3.352, 0.632, 21.931], [-0.679, 2.521, 21.932], [-0.685, 5.356, 22.233], [-6.026, 1.575, 22.234], [-3.352, 3.466, 22.23], [-6.905, 5.652, 23.128], [-4.234, 1.878, 23.132], [-1.562, 3.768, 23.129], [-7.784, 4.068, 24.023], [-5.122, 0.287, 24.021], [-2.449, 2.193, 24.032], [-7.775, 1.23, 24.336], [-5.09, 3.109, 24.368], [-2.451, 5.002, 24.342]]}, "structure_relaxed_in_r2scan": {"lattice_angstrom": [[0.0, 5.667, 0.0], [-8.015, 0.0, 0.0], [0.881, -0.106, 43.498]], "species": ["Rh", "Rh", "Rh", "O", "O", "O", "O", "O", "O", "Rh", "Rh", "Rh", "O", "O", "O", "Zn", "Zn", "O", "O", "O", "Se", "Zn", "Se", "Se", "Zn", "Se", "Zn", "Se", "Zn", "Zn", "Zn", "Se", "Se", "Se", "Se", "Zn", "Zn", "Se", "Se", "Zn", "Zn", "Se", "Se", "Zn", "Zn", "Se", "Se", "Zn", "Zn", "Se", "Se", "Zn", "Zn", "Se", "Se", "Zn", "Zn", "Se", "Se", "Zn", "Zn", "Se", "Se", "Zn", "Zn", "Zn", "Se", "Se", "Zn", "Zn", "O", "O", "O", "Zn", "O", "O", "O", "Zn", "Zn", "Rh", "Rh", "Rh", "O", "O", "O", "O", "O", "O", "Rh", "Rh", "Rh", "O", "O", "O", "O", "O", "O", "Rh", "Rh", "Rh", "O", "O", "O", "O", "O", "O", "Rh", "Rh", "Rh", "O", "O", "O", "O", "O", "O", "Rh", "Rh", "Rh", "O", "O", "O", "O", "O", "O"], "cartesian_positions_angstrom": [[-7.768, 2.926, -18.236], [-2.456, 1.027, -18.24], [-5.11, 4.807, -18.203], [-4.294, 0.778, -17.385], [-1.578, 2.63, -17.38], [-6.911, 4.558, -17.384], [-1.574, 5.468, -17.019], [-6.987, 1.832, -16.738], [-4.332, 3.695, -16.698], [-2.334, 3.888, -16.161], [-7.801, 5.695, -16.141], [-5.112, 1.865, -16.003], [-0.6, 4.122, -15.282], [-6.062, 0.294, -15.13], [-3.176, 2.18, -15.128], [-7.566, 2.665, -14.849], [-4.948, 4.504, -14.749], [-3.057, 5.252, -14.766], [-0.773, 1.117, -14.615], [-5.788, 2.843, -14.24], [-2.403, 1.011, -14.104], [-5.997, 2.96, -12.119], [-0.03, 4.307, -12.141], [-4.009, 4.319, -11.976], [-1.986, 3.199, -11.431], [-6.043, 1.449, -10.131], [-7.958, 5.601, -10.076], [-2.0, 1.342, -9.947], [-4.089, 5.683, -9.98], [-6.026, 2.805, -8.051], [-2.0, 2.84, -7.984], [-8.009, 4.249, -8.02], [-4.025, 4.236, -8.001], [-6.011, 1.417, -6.011], [-2.004, 1.417, -6.011], [-4.007, 0.0, -6.011], [0.0, 0.0, -6.011], [-4.007, 4.25, -4.007], [0.0, 4.25, -4.007], [-2.004, 2.834, -4.007], [-6.011, 2.834, -4.007], [-2.004, 1.417, -2.004], [-6.011, 1.417, -2.004], [0.0, 0.0, -2.004], [-4.007, 0.0, -2.004], [0.0, 4.25, 0.0], [-4.007, 4.25, 0.0], [-6.011, 2.834, 0.0], [-2.004, 2.834, 0.0], [-6.011, 1.417, 2.004], [-2.004, 1.417, 2.004], [-4.007, 0.0, 2.004], [0.0, 0.0, 2.004], [-4.007, 4.25, 4.007], [0.0, 4.25, 4.007], [-2.004, 2.834, 4.007], [-6.011, 2.834, 4.007], [-2.004, 1.417, 6.011], [-6.011, 1.417, 6.011], [0.0, 0.0, 6.011], [-4.007, 0.0, 6.011], [-4.006, 4.203, 7.968], [-0.02, 4.38, 8.082], [-1.896, 2.9, 7.99], [-6.131, 2.96, 7.96], [-4.08, 0.484, 9.361], [-6.249, 1.257, 9.872], [-2.012, 1.438, 9.964], [-2.59, 2.573, 11.904], [-5.584, 0.803, 12.039], [-3.613, 0.89, 12.996], [-6.055, 4.768, 13.021], [-0.904, 2.601, 13.057], [-7.156, 3.246, 13.07], [-3.284, 3.433, 13.554], [-0.614, 5.225, 13.616], [-6.13, 1.716, 13.708], [-1.75, 0.976, 13.798], [-4.312, 4.914, 13.9], [-1.517, 3.739, 14.632], [-4.292, 1.949, 14.633], [-6.954, 5.692, 14.656], [-7.693, 3.962, 15.421], [-2.388, 2.034, 15.395], [-5.067, 0.246, 15.452], [-2.422, 4.991, 15.894], [-5.084, 3.124, 15.962], [-7.798, 1.183, 15.96], [-6.906, 2.82, 16.817], [-1.569, 0.913, 16.847], [-4.226, 4.706, 16.857], [-6.066, 4.454, 17.66], [-3.382, 0.664, 17.668], [-0.717, 2.569, 17.65], [-0.709, 5.379, 18.105], [-6.055, 1.61, 18.088], [-3.368, 3.483, 18.09], [-6.906, 5.647, 18.939], [-4.234, 1.867, 18.938], [-1.556, 3.753, 18.941], [-7.753, 4.02, 19.785], [-5.085, 0.242, 19.78], [-2.411, 2.129, 19.781], [-7.753, 1.191, 20.208], [-5.083, 3.079, 20.204], [-2.411, 4.966, 20.205], [-1.561, 0.926, 21.051], [-6.904, 2.813, 21.054], [-4.231, 4.702, 21.05], [-6.051, 4.435, 21.894], [-3.381, 0.662, 21.896], [-0.714, 2.551, 21.896], [-0.714, 5.39, 22.324], [-6.052, 1.603, 22.32], [-3.384, 3.493, 22.321], [-6.898, 5.646, 23.159], [-4.233, 1.867, 23.168], [-1.563, 3.759, 23.163], [-7.751, 4.01, 23.987], [-5.077, 0.234, 23.998], [-2.418, 2.137, 24.013], [-7.728, 1.173, 24.447], [-5.06, 3.051, 24.471], [-2.416, 4.942, 24.454]]}}], "notes_on_the_results": {"notes": ["at hole barriers under 0.21 eV the Fermi level is inside r²SCAN's own valence band, whose holes may hold the barrier up", "a negative interface energy may mean that the two crystals gain by reacting, or may come from where a free chemical potential was put in its range. The barrier is that of the arrangements found, and another search could give a different one", "the search could add or remove atoms at the chemical potentials given, as if from a reservoir, and the interface energy includes what that gained; had the two crystals been their only source, with pure elements left over, the same cells would give 1.00 J/m², or less if those elements reacted in turn", "the calculated gap is 0.2 to 0.4 eV narrower than the measured one"]}, "run_times": ["structure search with the learned potential PET-MAD, 2 runs (124 to 224 atoms): 717 to 1,390 s each on 16 vCPUs (AMD EPYC).", "r²SCAN relaxation in our DFT code (124 atoms): 162 s on 16 vCPUs (AMD EPYC).", "r²SCAN single point in our DFT code (124 atoms): 834 s on 16 vCPUs (AMD EPYC)."]}